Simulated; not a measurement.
{"formula": "BaAl4O7", "space_group": "C2/c", "property": "relaxed structure and formation energy", "method": {"name": "r²SCAN", "program": "dft", "known_error": "On oxides and halides in our tests, it missed measured formation enthalpies by 0.07 eV per atom and volumes by 1% on average. Its competing phases and elements may have used any of our builds. Put on one zero, their energies agreed within 0.13 meV per atom in nine of ten, but about one magnetic run in fifty ended in another state."}, "notes": ["A learned potential took the relaxation's first steps, and DFT finished it. No distortion of lower symmetry was looked for, except any that an order of spins or orbitals brings, so the crystal may be unstable against one.", "The hull is built from a list of measured and predicted phases of these elements, in the same method. Most of those were relaxed by a learned potential and then loosely by DFT, which in a few left the potential's cell as it was.", "A label such as Al1 counts that element's sites, in the structure's order.", "The formation energy is relative to bcc Ba, fcc Al and O₂ molecules.", "The gap in r²SCAN is typically 20 to 30% too narrow, by our tests."], "caution": "Some of these results are doubtful; see the notes after them.", "structure": {"cell": {"a": 13.201, "b": 9.247, "c": 5.614, "beta": 104.46}, "sites": [["Ba", "4e", 0, 0.1977, 0.25], ["Al", "8f", 0.1239, 0.4351, 0.7849], ["Al", "8f", 0.1736, 0.085, 0.7943], ["O", "4e", 0, 0.4934, 0.25], ["O", "8f", 0.1246, 0.0287, 0.0413], ["O", "8f", 0.1336, 0.2582, 0.6976], ["O", "8f", 0.1878, 0.4488, 0.1092]], "relaxed_in": "r²SCAN", "before_relaxation": {"source": "a guess, made by putting other elements into another crystal's structure, and relaxing or resizing it with learned potentials", "space_group": "C2/c", "cell": {"a": 13.236, "b": 9.239, "c": 5.613, "beta": 104.61}, "sites": [["Ba", "4e", 0, 0.197, 0.25], ["Al", "8f", 0.1236, 0.4349, 0.7844], ["Al", "8f", 0.1739, 0.0848, 0.7945], ["O", "4e", 0, 0.493, 0.25], ["O", "8f", 0.125, 0.0293, 0.0417], ["O", "8f", 0.1329, 0.2577, 0.6976], ["O", "8f", 0.1876, 0.4486, 0.1092]]}}, "values": {"formation_energy_eV_per_atom": -3.31, "energy_above_hull_meV_per_atom": 17, "cohesive_energy_eV_per_atom": 6.33, "band_gap_eV": 4.35, "gap_is_direct": true, "least_direct_gap_eV": 4.35, "density_g_per_cm3": 3.58, "volume_Å3_per_atom": 13.82, "magnetic_order": "none", "dimensions_of_bonding": 3, "is_polar": false, "nearest_neighbours_Å": {"Al–O": 1.72, "Ba–O": 2.73}, "neighbours": {"Ba": "9 O (7 at 2.73 to 2.90 and 2 at 3.62 Å) and 4 Al (2 at 3.44 and 2 at 3.49 Å) [4 more O at 3.97 to 4.00 Å]", "Al1 and Al2": "4 O at 1.72 to 1.81 Å [AlO₄ tetrahedron, angles 105 to 118°]", "O1 and O3": "2 Al at 1.72 to 1.73 Å (135 to 146° apart) and 1 Ba at 2.73 to 2.74 Å", "O2": "2 Al at 1.75 and 1.76 Å (133° apart) and 2 Ba at 2.74 and 2.90 Å", "O4": "3 Al (2 at 1.80 and 1 at 1.81 Å) and 1 Ba at 3.62 Å"}, "shortest_distances_of_other_pairs_Å": {"Al–Al": 3.05}, "lowest_mixture_of_other_formulas": [{"formula": "Ba2Al6O11", "space_group": "Pnnm", "share_of_atoms": 0.663, "formation_energy_eV_per_atom": -3.328, "structure_is_by_analogy": true}, {"formula": "Ba7Al64O103", "space_group": "P-62m", "share_of_atoms": 0.337, "formation_energy_eV_per_atom": -3.324, "structure_is_from": "the Materials Project"}], "energy_above_that_mixture_meV_per_atom": 17}, "notes_on_the_results": {"notes": ["Through its 9 O, Ba shares edges with 2 Ba and 6 Al, and corners with 8 Al. Through its 4 O, Al1 shares an edge with 1 Ba, and corners with 2 Ba and 6 Al (Al–O–Al 115 to 146°). Through its 4 O, Al2 shares edges with 2 Ba, and corners with 2 Ba and 5 Al (Al–O–Al 118 to 146°).", "Another structure of this formula, one from the Materials Project in space group Pnma, is level with the crystal, and has nearly the same volume.", "The relaxed crystal is itself among the listed phases, one built by analogy with a form of SrAl₄O₇.", "No moments survive from a start with parallel spins.", "The band gap is direct, at Γ. The valence bands are as high at the zone-boundary point k = (1, 0, 0), to within 0.01 eV. Here k is in the reciprocal axes of the conventional cell."]}, "run_times": {"relaxation_and_ground_state": ["The learned potential PET-MAD, first guess at the structure, which DFT may not use (24 atoms): 14 s on 4 vCPUs (AMD EPYC).", "r²SCAN single point (24 atoms, 32 k-points, spin-polarised): 20 s on 4 vCPUs (AMD EPYC).", "r²SCAN single point (24 atoms, 135 k-points): 10 s on 16 vCPUs (AMD EPYC).", "r²SCAN relaxation (24 atoms, 32 k-points, 6 steps): 8 s on 16 vCPUs (AMD EPYC).", "r²SCAN single point with band energies, 2 runs (24 atoms, 32 k-points): 8 s (bands at 27 k-points) and 11 s (bands at 77 k-points) on 16 vCPUs (AMD EPYC).", "Together these used 12 vCPU-minutes."]}}